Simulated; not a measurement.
{"formula": "ScB3O6", "space_group": "C2", "property": "Seebeck coefficient against doping and temperature", "of": {"carriers": "holes"}, "method": {"name": "Boltzmann equation at a constant relaxation time, on r²SCAN's bands with spin–orbit coupling", "program": "The DFT code and BoltzTraP2 26.3.1", "known_error": "In our only tests with gaps over 1 eV in r²SCAN, on three oxides and TiCoSb, whose gaps reach 2.2 eV, it fell short of all 14 measured coefficients, typically by a third."}, "notes": ["BoltzTraP2 interpolated the bands from 203 k-points that symmetry leaves distinct, and misses further points near the edges by about 1 meV.", "Each mass is that of one parabolic band with as many holes and the same conductivity or Seebeck coefficient.", "The values without an axis are for grains of all orientations side by side. In so low a symmetry the axes are the conductivity's principal ones, which are found anew at each doping and temperature.", "While one sign of carrier conducts, the coefficient depends on how the relaxation time changes with energy, and not on its length. The second set of values has scattering in proportion to the density of states, which in doped crystals missed measurements by more, nearly always falling short, and sometimes had the wrong sign.", "The highest power factor is sought among the dopings of 10¹⁷ to 10²¹ per cm³ that give the coefficient the carriers' own sign, and leave the Fermi level within 0.5 eV of the gap.", "Doping only moves the Fermi level in the static crystal's bands, which is crude at 10²¹ per cm³. Phonon drag and polarons are left out, and whether the crystal can be so doped or so heated isn't calculated.", "The remaining notes are on the crystal's structure and ground state.", "The gap in r²SCAN is typically 20 to 30% too narrow, by our tests."], "values": {"net_doping_per_cm3": [1e+18, 1e+19, 1e+20, 1e+21], "seebeck_coefficient_microvolt_per_K": {"300 K": [610, 412, 221, 72], "600 K": [698, 499, 303, 122], "900 K": [746, 547, 350, 159]}, "seebeck_coefficient_with_scattering_by_density_of_states_microvolt_per_K": {"300 K": [553, 356, 170, 31], "600 K": [640, 442, 247, 67], "900 K": [692, 493, 296, 105]}, "seebeck_coefficient_by_axis_microvolt_per_K": {"best conducting": {"300 K": [609, 412, 221, 71], "600 K": [696, 498, 301, 118], "900 K": [741, 543, 345, 153]}, "second": {"300 K": [612, 414, 223, 75], "600 K": [701, 503, 307, 126], "900 K": [749, 551, 353, 162]}, "third": {"300 K": [608, 410, 219, 70], "600 K": [698, 499, 303, 125], "900 K": [752, 554, 357, 170]}}, "conductivity_over_relaxation_time_1e18_per_ohm_m_s": {"300 K": [0.011, 0.11, 1.1, 9.6], "600 K": [0.0095, 0.094, 0.93, 7.7], "900 K": [0.0068, 0.068, 0.67, 5.6]}, "conductivity_over_relaxation_time_by_axis_1e18_per_ohm_m_s": {"best conducting": {"300 K": [0.018, 0.18, 1.8, 15], "600 K": [0.015, 0.15, 1.5, 12], "900 K": [0.011, 0.11, 1.0, 8.6]}, "second": {"300 K": [0.0088, 0.088, 0.87, 7.6], "600 K": [0.0074, 0.074, 0.73, 6.2], "900 K": [0.0054, 0.054, 0.53, 4.5]}, "third": {"300 K": [0.0074, 0.074, 0.72, 6.0], "600 K": [0.006, 0.06, 0.59, 4.8], "900 K": [0.0044, 0.044, 0.43, 3.6]}}, "fermi_level_below_the_valence_band_top_eV": {"300 K": [-0.12, -0.06, 0.01, 0.13], "600 K": [-0.3, -0.18, -0.06, 0.1], "900 K": [-0.51, -0.33, -0.15, 0.05]}, "conductivity_mass_in_electron_masses": {"300 K": [2.5, 2.5, 2.5, 2.9], "600 K": [3.0, 3.0, 3.0, 3.7], "900 K": [4.1, 4.2, 4.2, 5.1]}, "seebeck_mass_in_electron_masses": {"300 K": [2.5, 2.5, 2.5, 2.5], "600 K": [2.4, 2.4, 2.4, 2.3], "900 K": [2.4, 2.4, 2.3, 2.2]}, "highest_power_factor_over_relaxation_time_1e10_W_per_m_K2_s": {"300 K": 6.4, "600 K": 13, "900 K": 15}, "doping_at_that_power_factor_per_cm3": {"300 K": 3e+20, "600 K": 5e+20, "900 K": 7e+20}, "seebeck_coefficient_at_that_power_factor_microvolt_per_K": {"300 K": 140, "600 K": 170, "900 K": 186}, "gap_of_these_bands_eV": 4.8}, "structure": {"cell": {"a": 6.078, "b": 5.854, "c": 6.479, "beta": 94.95}, "sites": [["Sc", "2a", 0, 0, 0], ["B", "2b", 0, 0.8787, 0.5], ["B", "4c", 0.2181, 0.1877, 0.7052], ["O", "4c", 0.0531, 0.0212, 0.6874], ["O", "4c", 0.1869, 0.7414, 0.4657], ["O", "4c", 0.2458, 0.7659, 0.0943]], "relaxed_in": "r²SCAN", "starting_structure": "a calculated one, made by putting other elements into a structure from the Materials Project or the Crystallography Open Database and relaxing it with the learned potential PET-OMat"}, "ground_state": {"method": "r²SCAN", "program": "dft", "energy_above_hull_meV_per_atom": 42, "magnetic_order": "none"}, "notes_on_the_results": {"notes": ["The bands have a gap of 4.80 eV, against a gap of 4.80 eV without spin–orbit coupling.", "Within 0.3 eV of their top, the valence bands have maxima at the zone-boundary point k = (1, 0, 0) (one valley). Here k is in the reciprocal axes of the conventional cell. Valleys with a barrier of under 15 meV between them count as one."]}, "run_times": {"this_property": ["r²SCAN+SOC single point with band energies, 2 runs (10 atoms, 96 k-points): 16 s (bands at 95 k-points) and 21 s (bands at 148 k-points) on 16 vCPUs.", "BoltzTraP2, band interpolation and Boltzmann transport (10 atoms, 18 bands, 203 irreducible k-points): 7 s on 4 vCPUs (AMD EPYC).", "BoltzTraP2, band interpolation and search for valleys (10 atoms, 18 bands, 203 irreducible k-points): 2 s on 4 vCPUs (AMD EPYC).", "Together these used 10 vCPU-minutes."]}}